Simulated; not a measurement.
{"material": "amorphous Zr₄₁Ca₂₇Hf₂₃Cu₉", "nominal_atomic_percent": {"Ca": 27.0, "Cu": 9.0, "Hf": 23.0, "Zr": 41.0}, "how_its_cells_were_made": "The learned potential PET-MAD-S 1.6 cooled 6 melts of about 100 atoms (starting temperature 2400 to 2700 K) at 27 to 30 K/ps, with its pressure corrected to DFT's, to 45% of their starting temperature, and then to 300 K in a few ps. VASP, in r²SCAN at one k-point, without spin, then relaxed each glass's atoms and volume at 0 K. So fast a quench leaves more disorder than a real glass has, and the composition may really crystallise or unmix.", "caution": "Some of these results are doubtful; see the notes after them.", "cells": 6, "density": {"method": "The volume that VASP's r²SCAN gave after the learned potential's quench.", "known_error": "Against 31 measured amorphous metals it was 3% high on average, and its root-mean-square error in a change was 9%.", "g_per_cm3": 5.99}, "resistivity": {"method": "Calculated by the Kubo–Greenwood formula, in r²SCAN without spin, by our plane-wave PAW DFT code, at 500 eV on a shifted 3×3×3 mesh. The formula's delta function is broadened to a half-width of 0.1 eV at 1/e of its height. The cells' conductivities are averaged over the axes and then over the cells. The structure is VASP's relaxed one, with no thermal motion, so the temperature enters only by the Fermi function. Spin–orbit coupling, localisation beyond the cell, and a real sample's impurities, voids and surfaces are left out.", "known_error": "It narrowly missed our bar on 93 measured amorphous metals with under 40% of Mn, Fe and Co. It was about 10% low on average, and the root-mean-square error of the logarithm was 26% (32% among films), against 53% for one constant. By a split made afterwards, the 71 that are based on transition metals give 21% against 28%, with 83% of clearly different pairs in the right order, where our bar is 85%. All ten that measure over 300 µΩ cm came out at 0.4 to 0.7 of that. Only one of the 93 held nitrogen, and none was a boride or phosphide of an early transition metal.", "numerical_tests": "In tests on other cells, a 4×4×4 mesh moved seven resistivities by −2 to +7%. In PBEsol, 200 atoms moved three glasses' by about 1%, and raised a better conductor's by 19%. Our own sum on VASP's matrix elements agreed within 3% in three cells, in r²SCAN and PBEsol.", "cautions": ["Some of these results are doubtful; see the notes after them."], "at_300_k_microohm_cm": 203.0, "its_standard_error_over_the_cells": 3.0, "by_cell_microohm_cm": {"1": 190.0, "2": 205.0, "3": 214.0, "4": 200.0, "5": 202.0, "6": 208.0}, "at_other_broadenings_microohm_cm": {"0.05 eV": 210.0, "0.2 eV": 196.0, "0.4 eV": 188.0}, "notes_on_the_results": {"cautions": ["In cell 6, the program found no broadening at which the conductivity is level at 300 K.", "The ten checked alloys that were calculated at over 200 µΩ cm came out at 0.5 to 1.4 of their measured values, and mostly too low."]}}, "thermal_conductivity": {"method": "The electrons' part is from the same Kubo–Greenwood sums, in r²SCAN without spin, by our plane-wave PAW DFT code. The vibrations' part is by the harmonic theory of Allen and Feldman, in r²SCAN without spin, by our plane-wave PAW DFT code. That relaxed the atoms of cells 1 and 2 again, and found the force constants by perturbation theory, at 500 eV and Γ with the levels smeared by 0.2 eV. They were interpolated to 4×4×4 wavevectors, and the theory's delta function was given a standard deviation of 0.4 to 0.41 meV. The structure is frozen at every temperature. Anharmonicity and the long free paths of sound waves are left out.", "known_error": "It failed our check on 17 totals from laboratories, with a root-mean-square error of the logarithm of 44%, against 42% for a guess from one resistivity for all. Without one paper's three Fe–Sn films, whose values are indirect, those are 27 and 39%. By a split made afterwards, the seven non-magnetic ones, all bulk glasses of Zr or Pd, give 9 and 15%, but are too few to judge by. The electrons' part has the resistivity's error. In five non-magnetic glasses the vibrations' part was 0.4 to 0.8 of what the measured total leaves after the Wiedemann–Franz law. Only room temperature was compared.", "cautions": ["Some of these results are doubtful; see the notes after them."], "total_at_300_k_w_per_m_k": 3.98, "electrons_part_at_300_k_w_per_m_k": 3.6, "their_lorenz_number_v2_per_k2": 2.44e-08, "vibrations_part_at_300_k_w_per_m_k": 0.38, "total_by_temperature_w_per_m_k": {"100 K": 1.53, "150 K": 2.16, "200 K": 2.76, "250 K": 3.37, "300 K": 3.98, "400 K": 5.22, "500 K": 6.5, "600 K": 7.8}, "notes_on_the_results": {"cautions": ["In cell 1, some interpolated modes away from Γ are imaginary, and are left out."]}}, "thermopower": {"method": "The same Kubo–Greenwood sums, in r²SCAN without spin, by our plane-wave PAW DFT code.", "known_error": "It isn't converged in the mesh or the broadening, and halving or doubling that flipped its sign in about a third of 270 alloys. In three papers' nine glasses, eight of them based on Ca or Ga, its sign was right, and its root-mean-square error was 4 µV/K, against 6 for guessing zero. It didn't follow their changes with composition.", "at_300_k_microvolt_per_k": 1.8, "its_standard_error_over_the_cells": 0.6, "at_other_broadenings_microvolt_per_k": {"0.05 eV": 2.6, "0.2 eV": 1.1}}, "density_of_states": {"method": "Our sums over the same levels, in r²SCAN without spin, by our plane-wave PAW DFT code, each broadened by exp(−x²/s²) with s = 0.15 eV, and counting both spins.", "known_error": "It wasn't checked against measurements. A measured Sommerfeld coefficient is larger than the bare one, by the electrons' coupling to vibrations and spins.", "at_the_fermi_level_per_ev_and_atom": 1.0, "bare_sommerfeld_coefficient_mj_per_k2_and_mole_of_atoms": 2.4, "by_depth_below_the_fermi_level_per_ev_and_atom": {"0.5 eV": 1.19, "1 eV": 1.12, "1.5 eV": 0.88, "2 eV": 0.83, "2.5 eV": 0.68, "3 eV": 0.68, "3.5 eV": 1.53, "4 eV": 0.36, "4.5 eV": 0.15, "5 eV": 0.12, "5.5 eV": 0.09, "6 eV": 0.06, "6.5 eV": 0.0, "7 eV": 0.0, "7.5 eV": 0.0, "8 eV": 0.0}}, "thermodynamics": {"method": "Our harmonic sums over the modes of cells 1 and 2, in r²SCAN without spin, by our plane-wave PAW DFT code, at constant volume and with no part for electrons or spins.", "known_error": "They weren't checked against measurements. They leave out anharmonicity, expansion, the glass transition and the configurational entropy.", "heat_capacity_j_per_g_k": {"100 K": 0.201, "150 K": 0.232, "200 K": 0.244, "250 K": 0.251, "300 K": 0.254, "400 K": 0.258, "500 K": 0.259, "600 K": 0.26}, "vibrational_entropy_at_300_k_j_per_k_and_mole_of_atoms": 41.7, "zero_point_energy_mev_per_atom": 22.6}, "notes_on_the_results": {"caution": ["Some or all of this alloy's cells have partly unmixed, into domains about as wide as a cell. So the values can depend on the cell's size, and needn't be a uniform glass's."]}, "run_times": ["r²SCAN ground state and Kubo–Greenwood sums in our DFT code, 6 runs (99 to 101 atoms): 676 to 770 s each on 16 vCPUs (AMD EPYC).", "r²SCAN relaxation, perturbation theory and Allen–Feldman sums in our DFT code, 2 runs (99 to 101 atoms): 5,280 to 5,577 s each on 16 vCPUs (AMD EPYC)."]}